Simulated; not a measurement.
{"material": "Fm-3m Pb(100) on P4/mbm Hf₃Ge₂(100)", "family": "joints between two conductors", "design": {"substrate": "Hf3Ge2", "film": "Pb", "fit": 1}, "method": "One abrupt interface between two stoichiometric slabs in vacuum, at 0 K, with the film strained to the substrate. Indices are on the axes of each space group's standard setting. Each crystal was relaxed beforehand in r²SCAN+rVV10 in VASP. The learned potential PET-MAD ranked its faces and endings, and with D3 chose the arrangement, and but for magnetic metals and some other magnets set the film's thinning and inner displacements and each slab's far face, which DFT holds as they are. r²SCAN+rVV10 in our DFT code (PAW, 480 eV, dipole correction) relaxed up to 6 Å on each side of the interface, and the same atoms of each slab alone, for up to three pairs of endings. The values are those of the pair with the highest work of separation less the cost of its two cuts, which is the potential's less what the bare slabs gain in DFT.", "check_against_measurements": {"summary": "The works were compared with published values for 30 pairs. The 6 pairs of solid elements, whose values rest on estimated surface energies, were 0.27 J/m² off (root mean square), but the 24 of a metal on a carbide, nitride or boride, mostly measured as liquid drops and then raised by 28% (the median by which the solid metals' calculated surface energies exceed their liquids' measured surface tensions), were 1.3 J/m² too high on average, and their differences hardly beat predicting none (1.15 against 1.26 J/m²). The work functions of 41 faces, nearly all of elements, were 0.31 eV off, and 0.11 eV too low on average. Works between other compounds, and the distance, are unchecked. About a fifth of the library was added after this comparison: most of its magnets, ordered alloys and semimetals, every crystal of over 24 atoms, and those with Pr, Nd or a noble gas.", "properties": {"work of separation": {"bar": "missed, with an error in a change of 1.18 J/m², against a bar of 0.45 and 1.44 for predicting no change", "least_change_taken_as_resolved": "1.45 J/m²"}, "contact potential": {"bar": "missed, with an error in a change of 0.41 eV, against a bar of 0.30 and 0.82 for predicting no change", "least_change_taken_as_resolved": "0.45 eV"}}}, "warnings": ["Nothing tests how far the two crystals would react in time, or whether this interface could be grown. Other faces, endings or oxygen contents can give very different values."], "substrate": {"formula": "Hf3Ge2", "space_group": "P4/mbm", "lattice_lengths_A": [7.088, 7.088, 3.684], "face": "(100)", "cells_in_the_ending": 1, "outer_planes_before_relaxing": "Hf, HfGe at 1.1 Å, HfGe at 2.5 Å", "on_the_relaxed_bare_face": "each element's outermost atom lies at a depth of 0.0 Å for Hf and 0.8 Å for Ge", "bare_work_function_eV": 3.39}, "film": {"formula": "Pb", "space_group": "Fm-3m", "lattice_lengths_A": [4.963, 4.963, 4.963], "face": "(100)", "cells_in_the_ending": 1, "outer_planes_before_relaxing": "Pb, Pb at 2.5 Å", "note": "The lattice lengths are the unstrained crystal's, and the bare levels the strained film's.", "bare_work_function_eV": 3.81}, "fit": "2 cells of Pb(100) on 1 of Hf₃Ge₂(100), with [011] along [001], in 26.1 Å² and 30 atoms; the film is strained by +5.0% and +1.0% in the plane and −5.1% along its normal", "values": {"work_of_separation_J_per_m2": 2.23, "shortest_distance_across_A": 2.87, "contact_potential_eV": 0.42}, "standard_errors": {}, "definitions": {"work_of_separation_J_per_m2": "The energy to part the interface into two relaxed slabs, with the film still strained.", "shortest_distance_across_A": "The shortest distance between an atom of the substrate and one of the film.", "contact_potential_eV": "The film's work function less the substrate's, on the bare faces that join."}, "search": ["the learned potential PET-MAD, with D3's dispersion, relaxed 32 placings of 2 pairs of endings, and has a work of separation of 2.31 J/m² for this one", "Hf₃Ge₂ ends, before relaxing and in one cell of its face, in Hf, HfGe at 1.1 Å, HfGe at 2.5 Å"], "other_endings": ["in the same DFT with Hf₃Ge₂ ending in HfGe, HfGe at 1.6 Å, Hf at 2.6 Å, which ranks 0.73 J/m² behind: contact potential −0.33 eV and work of separation 1.49 J/m², with a bare work function of 4.15 eV for Hf₃Ge₂ and Pb–Ge nearest across (its joined cell's furthest atom, of Pb, moved 1.09 Å)"], "bonding": "shortest distance across 2.87 Å (Pb–Ge, the film's atom first); contacts within 1.17 times their covalent radii and 0.7 Å of both atoms' shortest: Pb–Ge 7.7 per nm² at 2.87 Å, Pb–Hf 23.0 per nm² at 3.12–3.47 Å", "structure": {"cell_A": [[3.684, 0.0, 0.0], [0.0, 7.088, 0.0], [0.0, 0.0, 38.4]], "symbols": "Ge Hf Hf Ge Hf Ge Hf Hf Ge Hf Ge Hf Hf Ge Hf Ge Hf Hf Ge Hf Pb Pb Pb Pb Pb Pb Pb Pb Pb Pb", "substrate_atoms": 20, "positions_from_the_learned_potential_A": [[0.0, 2.69, 7.1], [1.84, 4.57, 7.53], [1.84, 1.26, 8.5], [3.68, 6.18, 8.69], [0.0, 3.55, 9.75], [0.0, 0.92, 10.62], [1.84, 5.89, 10.87], [1.84, 2.34, 12.04], [0.0, 4.47, 12.32], [0.0, 0.0, 13.25], [0.0, 2.62, 14.17], [1.84, 4.75, 14.45], [1.84, 1.22, 15.61], [0.0, 6.18, 15.87], [3.68, 3.56, 16.77], [0.0, 0.96, 17.75], [1.84, 5.94, 18.0], [1.84, 2.4, 19.11], [0.0, 4.45, 19.34], [0.0, 0.03, 20.36], [1.84, 5.12, 31.3], [3.68, 3.34, 29.06], [1.84, 5.12, 26.6], [3.68, 3.37, 24.4], [1.85, 4.88, 21.54], [1.84, 1.57, 31.3], [3.68, 6.89, 29.06], [1.84, 1.58, 26.6], [0.0, 6.84, 24.16], [1.84, 1.74, 22.17]], "relaxed_positions_A": [[0.0, 2.69, 7.1], [1.84, 4.57, 7.53], [1.84, 1.26, 8.5], [3.68, 6.18, 8.69], [0.0, 3.55, 9.75], [0.0, 0.92, 10.62], [1.84, 5.89, 10.87], [1.84, 2.34, 12.04], [0.0, 4.47, 12.32], [0.0, 0.0, 13.25], [0.0, 2.62, 14.17], [1.84, 4.75, 14.45], [1.84, 1.22, 15.61], [0.0, 6.17, 15.89], [3.68, 3.56, 16.78], [-0.0, 0.96, 17.75], [1.84, 5.94, 18.06], [1.84, 2.39, 19.15], [0.0, 4.44, 19.38], [0.0, 0.08, 20.36], [1.85, 4.96, 31.47], [3.68, 3.19, 29.23], [1.84, 4.97, 26.77], [3.68, 3.25, 24.53], [1.84, 4.92, 21.52], [1.85, 1.42, 31.47], [3.68, 6.73, 29.23], [1.84, 1.42, 26.77], [0.0, 6.73, 24.3], [1.84, 1.79, 22.22]], "largest_force_eV_per_A": 0.029}, "run_times": ["structure search with the learned potential PET-MAD and D3 (30 atoms): 74 s on 16 vCPUs (AMD EPYC).", "r²SCAN+rVV10 relaxation of a slab in our DFT code, 5 runs (10 to 30 atoms): 33 to 104 s each on 16 vCPUs (Intel Xeon).", "r²SCAN+rVV10 single point of a slab in our DFT code, 5 runs (10 to 30 atoms): 24 to 219 s each on 16 vCPUs (Intel Xeon)."]}